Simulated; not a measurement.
{"formula": "Sr9Cu2Zn4O14", "space_group": "C2/m", "property": "band gap", "method": {"name": "HSE06, without phonons or spin–orbit coupling, but for the values that name the coupling", "program": "dft", "known_error": "In our tests on 80 compounds of Cu or Ag, HSE06 missed the measured gap by 0.35 eV on average, and was usually too narrow."}, "notes": ["Coordinates of k are in the reciprocal axes of the conventional cell.", "The remaining notes are on the crystal's structure and ground state.", "r²SCAN binds monovalent Cu in oxides too weakly against divalent Cu and the metal, by about 0.1 eV for each Cu atom in our test against measurement. So it makes Cu₂O unstable against CuO and Cu, though the real one is stable."], "values": {"band_gap_eV": 3.63, "gap_type": "indirect", "valence_top_at": "zone-boundary point k = (0.5, 0.5, −0.5)", "conduction_bottom_at": "Γ", "least_direct_gap_eV": 3.68, "least_direct_gap_at": "Γ", "band_gap_with_spin_orbit_eV": 3.61}, "structure": {"cell": {"a": 22.109, "b": 3.614, "c": 11.298, "beta": 98.62}, "sites": [["Sr", "2a", 0, 0, 0], ["Sr", "4i", 0.0096, 0, 0.3087], ["Sr", "4i", 0.1866, 0, 0.3977], ["Sr", "4i", 0.1862, 0, 0.7251], ["Sr", "4i", 0.1934, 0, 0.0703], ["Cu", "4i", 0.3933, 0, 0.1238], ["Zn", "4i", 0.3899, 0, 0.7972], ["Zn", "4i", 0.3975, 0, 0.4616], ["O", "4i", 0.0811, 0, 0.5906], ["O", "4i", 0.0936, 0, 0.1437], ["O", "4i", 0.2974, 0, 0.7689], ["O", "4i", 0.3033, 0, 0.4297], ["O", "4i", 0.3095, 0, 0.0986], ["O", "4i", 0.4114, 0, 0.6355], ["O", "4i", 0.4748, 0, 0.1497]], "relaxed_in": "r²SCAN", "starting_structure": "a measured one from the Crystallography Open Database"}, "ground_state": {"method": "r²SCAN", "program": "dft", "energy_above_hull_meV_per_atom": 2, "band_gap_eV": 2.34, "magnetic_order": "none"}, "notes_on_the_results": {"notes": ["The gap with spin–orbit coupling is HSE06's, less the 0.02 eV that the coupling takes from the gap in r²SCAN on this structure."]}, "run_times": {"this_property": ["HSE06 single point with band energies (29 atoms, 40 k-points, bands at 2 k-points): 33 s on 32 vCPUs (AMD EPYC).", "r²SCAN+SOC single point with band energies (29 atoms, 40 k-points, with a search for the band edges over many further k-points): 37 s on 16 vCPUs (AMD EPYC).", "Together these used 27 vCPU-minutes.", "Of these, the runs added for a study of the band edges with spin–orbit coupling (methods run: r²SCAN+SOC) used 9.9 vCPU-minutes.", "A calculation may also rest on runs that weren't added for it."]}}